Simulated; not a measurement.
{"formula": "Ba3In2Sb4", "space_group": "Pnnm", "property": "band gap under pressure", "method": {"name": "r²SCAN+rVV10, from cells of slightly less and more volume with the shape and atoms relaxed, at 0 K", "program": "dft", "known_error": "In our tests of r²SCAN on nine mostly stiff crystals without moments, the gap's dE/d ln V was on average 1.0 eV from the measured one and its dE/dP 7 meV per GPa, though a soft crystal's error per GPa can be many times that."}, "notes": ["The remaining notes are on the crystal's structure and ground state.", "The ground state's two gaps alone don't show whether spin–orbit coupling has inverted the bands.", "With spin–orbit coupling a gap in r²SCAN+rVV10 is usually too narrow, unless the bands are inverted, so it needn't be nearer the real one than the gap without."], "caution": "Some of these results are doubtful; see the notes after them.", "values": {"gap_slope_with_pressure_meV_per_GPa": 11.1, "gap_slope_with_log_volume_eV": -0.34, "least_direct_gap_slope_with_log_volume_eV": -0.34, "hydrostatic_bulk_modulus_GPa": 30.6}, "structure": {"cell": {"a": 7.653, "b": 18.324, "c": 4.843}, "sites": [["Ba", "2a", 0, 0, 0], ["Ba", "4g", 0.3007, 0.1989, 0], ["In", "4g", 0.1402, 0.4138, 0], ["Sb", "4g", 0.2292, 0.5666, 0], ["Sb", "4g", 0.2367, 0.8352, 0]], "relaxed_in": "r²SCAN+rVV10", "starting_structure": "a calculated one from the Alexandria database"}, "ground_state": {"method": "r²SCAN+rVV10", "program": "dft", "energy_above_hull_meV_per_atom": 11, "band_gap_eV": 0.25, "band_gap_with_spin_orbit_eV": 0.09, "magnetic_order": "none"}, "notes_on_the_results": {"notes": ["With 1% less and more volume (steps of 0.01 in ln V), and the shape and atoms relaxed, the pressure changes by +0.32 and −0.30 GPa, which is a bulk modulus of 30.6 GPa. Each 1% of volume changes a by 0.64%, b by 0.20% and c by 0.17%.", "The r²SCAN+rVV10 gap changes by +3 meV when squeezed and by −4 meV when stretched, so dE/d ln V is −0.34 eV and dE/dP is 11.1 meV per GPa.", "The gap stays direct, so the least direct gap has nearly the same slope.", "A slope of under 1 eV in the volume is within the method's error, so even its sign is unsure.", "Spin–orbit coupling more than halves the gap in r²SCAN+rVV10, so these values, which leave it out, may be far off.", "The remaining notes are on the crystal's structure and ground state.", "In r²SCAN+rVV10, a gap as narrow as this crystal's is often half the real one, or less."]}, "run_times": {"this_property": ["r²SCAN+rVV10 relaxation in a fixed cell, 8 runs (18 atoms, 64 k-points): from 17 s (1 step) to 47 s (3 steps) on 16 vCPUs, summing to 4.2 min.", "r²SCAN+rVV10 single point with band energies, 3 runs (18 atoms, 32 k-points, bands at 56 k-points): 22 to 25 s each on 16 vCPUs (AMD EPYC), summing to 72 s.", "Together these used 86 vCPU-minutes."]}}